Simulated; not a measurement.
{"formula": "(NH4)2H2P2O6", "space_group": "Pccn", "property": "band gap", "method": {"name": "HSE06, without phonons or spin–orbit coupling, but for the values that name the coupling", "program": "dft", "known_error": "In our tests on crystals of molecules or rare-gas atoms, HSE06's gap was 2 to 4.6 eV narrower than our G₀W₀'s and 3.8 narrower than one measured band gap, though 0.3 above one edge of absorption."}, "notes": ["Coordinates of k are in the reciprocal axes of the conventional cell."], "values": {"band_gap_eV": 6.78, "gap_type": "indirect", "valence_top_at": "zone-boundary point k = (0.5, 0.5, 0)", "conduction_bottom_at": "Γ", "least_direct_gap_eV": 6.88, "least_direct_gap_at": "Γ", "band_gap_with_spin_orbit_eV": 6.78}, "structure": {"cell": {"a": 7.058, "b": 11.42, "c": 9.263}, "sites": [["N", "8e", 0.2334, 0.0165, 0.0784], ["H", "8e", 0.016, 0.7336, 0.0998], ["H", "8e", 0.1429, 0.0853, 0.0543], ["H", "8e", 0.1412, 0.0502, 0.6214], ["H", "8e", 0.1697, 0.5361, 0.6554], ["H", "8e", 0.235, 0.5314, -0.0117], ["P", "8e", 0.0969, 0.7391, 0.8265], ["O", "8e", 0.0141, 0.6892, 0.196], ["O", "8e", 0.0233, 0.7008, 0.4617], ["O", "8e", 0.0627, 0.6085, 0.8143]], "relaxed_in": "r²SCAN+rVV10", "starting_structure": "a measured one from the Crystallography Open Database"}, "ground_state": {"method": "r²SCAN+rVV10", "program": "dft", "energy_above_hull_meV_per_atom": 23, "band_gap_eV": 5.68, "magnetic_order": "none"}, "notes_on_the_results": {"notes": ["Spin–orbit coupling doesn't change the gap in r²SCAN on this structure, and so is taken not to change HSE06's."]}, "run_times": {"this_property": ["HSE06 single point with band energies (80 atoms, 8 k-points, bands at 4 k-points): 35 s on 32 vCPUs (Intel Xeon).", "r²SCAN single point, 2 runs (80 atoms): 14 s (18 k-points) and 15 s (48 k-points) on 16 vCPUs.", "r²SCAN single point with band energies, 3 runs (80 atoms, 18 k-points): from 14 s (bands at 8 k-points) to 32 s (bands at 45 k-points) on 16 vCPUs (Intel Xeon), summing to 68 s.", "r²SCAN+SOC single point with band energies (80 atoms, 18 k-points, with a search for the band edges over many further k-points): 36 s on 16 vCPUs (AMD EPYC).", "Together these used 54 vCPU-minutes.", "Of these, the runs added for a study of the band edges with spin–orbit coupling (methods run: r²SCAN, r²SCAN+SOC) used 35 vCPU-minutes.", "A calculation may also rest on runs that weren't added for it."]}}